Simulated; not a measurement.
{"material": "amorphous Si₅₆Ba₃₄B₁₀ oxynitride with 25% N", "nominal_atomic_percent": {"B": 4.11, "Ba": 13.99, "N": 14.72, "O": 44.15, "Si": 23.03}, "how_its_cells_were_made": "The learned potential PET-MAD-S 1.6 cooled 6 melts of about 98 atoms (starting temperature 3800 to 4500 K) at 110 to 120 K/ps, with its pressure corrected to DFT's, to 45% of their starting temperature, and then to 300 K in a few ps. VASP, in r²SCAN+rVV10 without spin, then relaxed each glass's atoms and volume at 0 K. Springs kept the hot anions from pairing. So fast a quench leaves more disorder than a real glass has, and the composition may really crystallise or unmix.", "cell": "Number 5 of 6. One cell's values scatter about the glass's.", "atoms_in_the_cell": {"B": 4, "Ba": 14, "N": 16, "O": 44, "Si": 24}, "structure": {"method": "A learned potential's quench, last relaxed in r²SCAN+rVV10 by our DFT code.", "cubic_cell_side_angstrom": 11.523, "positions_angstrom": {"B": [[7.27, 11.42, 1.42], [3.9, 5.71, 4.31], [10.83, 2.55, 1.7], [3.83, 4.14, 5.48]], "Ba": [[6.53, 6.02, 2.68], [11.04, 8.72, 1.65], [1.07, 0.38, 10.9], [0.67, 8.83, 8.42], [4.98, 9.74, 6.33], [6.08, 1.98, 5.26], [7.94, 6.14, 6.82], [4.29, 0.56, 1.65], [0.5, 3.0, 5.69], [7.25, 8.95, 10.74], [7.14, 4.6, 10.17], [3.31, 2.24, 8.48], [1.43, 5.32, 10.03], [2.11, 4.34, 2.24]], "N": [[7.62, 1.43, 9.31], [10.77, 0.23, 5.75], [8.61, 7.15, 4.31], [4.11, 8.99, 8.78], [7.84, 11.33, 0.18], [3.92, 6.49, 3.19], [3.76, 10.0, 11.5], [9.47, 9.87, 3.91], [9.73, 4.7, 4.78], [9.81, 1.73, 7.39], [5.68, 3.38, 1.28], [7.04, 10.32, 8.31], [2.96, 5.32, 5.39], [2.34, 8.34, 4.58], [10.11, 1.16, 10.56], [10.63, 3.47, 0.63]], "O": [[6.62, 10.28, 1.95], [8.81, 2.12, 4.76], [11.38, 6.96, 3.96], [8.37, 8.94, 6.33], [5.42, 7.23, 7.13], [3.75, 2.97, 6.07], [5.82, 6.91, 0.38], [3.12, 7.38, 11.17], [1.64, 1.89, 3.59], [0.0, 9.16, 5.57], [1.99, 11.43, 1.71], [1.18, 9.17, 11.11], [2.88, 6.79, 7.88], [7.7, 3.52, 7.52], [8.05, 0.04, 6.16], [11.02, 6.81, 9.27], [9.54, 5.67, 11.22], [0.33, 10.94, 3.51], [0.62, 2.9, 9.93], [9.73, 5.74, 2.28], [5.46, 0.92, 7.49], [0.43, 5.83, 0.92], [1.62, 4.52, 7.5], [8.3, 6.85, 9.28], [4.56, 9.06, 3.04], [0.85, 6.85, 6.35], [9.5, 3.48, 9.46], [3.12, 2.61, 0.5], [5.36, 11.28, 4.13], [4.86, 3.28, 10.09], [9.65, 8.29, 11.07], [7.05, 1.09, 2.2], [7.9, 3.5, 2.82], [3.86, 5.06, 0.19], [11.45, 1.33, 1.63], [9.83, 10.5, 7.94], [5.17, 11.46, 9.81], [0.74, 0.14, 8.17], [6.81, 9.04, 4.3], [4.82, 4.55, 4.51], [2.35, 8.41, 1.85], [10.53, 2.94, 3.0], [4.84, 6.36, 9.57], [8.04, 2.51, 0.25]], "Si": [[10.81, 0.27, 7.54], [6.4, 0.33, 8.68], [4.32, 10.07, 9.98], [8.46, 1.11, 10.85], [0.84, 7.84, 5.02], [7.13, 2.62, 1.59], [9.29, 1.07, 5.87], [2.59, 8.81, 0.28], [9.22, 3.44, 3.83], [3.24, 8.07, 3.22], [8.63, 2.53, 8.37], [8.31, 10.29, 7.27], [10.48, 5.18, 0.92], [4.38, 7.35, 8.32], [4.45, 3.46, 0.11], [9.68, 6.96, 10.14], [10.85, 10.4, 4.67], [4.47, 6.49, 11.18], [8.44, 8.79, 4.63], [10.63, 2.75, 10.47], [5.87, 9.97, 3.36], [2.09, 5.85, 6.77], [9.89, 6.16, 3.92], [1.04, 0.67, 2.73]]}}, "density": {"method": "The volume that VASP's r²SCAN+rVV10 gave after the learned potential's quench.", "known_error": "It was 4% from the measured density (root mean square) in 45 oxide glasses and dense films.", "g_per_cm3": 3.87}, "thermal_conductivity": {"method": "Calculated by the harmonic theory of Allen and Feldman, in r²SCAN+rVV10 without spin, by our plane-wave PAW DFT code. That relaxed the cell's atoms again at its volume, to 0.003 eV/Å, and found its force constants by perturbation theory, at 500 eV and Γ. They were interpolated to 4×4×4 wavevectors, with the long-ranged forces of the Born charges. A mode's diffusivity sums its couplings to the others by the heat flux, and we gave that sum's delta function a Gaussian's standard deviation of 1.3 meV, which is four spacings of the lower half of the modes. The modes have Bose–Einstein statistics, and the structure is frozen at every temperature. Anharmonicity, the long free paths of sound waves, any electrons' heat and a film's interfaces are left out.", "known_error": "It usually reads low, and it failed its check on films. For about 55 bulk oxide glasses at room temperature, it gave a median 0.8 of the measured value, and 0.65 to 1.1 for eight in ten. About a quarter of those were measured as diffusivities, which we multiplied by our own heat capacities. For 19 oxide and nitride films the median was 0.8 too, but that range was 0.5 to 1.6, and it predicted the changes between one laboratory's films no better than assuming none. In–Zn and In–Ga–Zn oxides read 0.45 to 0.75, and no oxide of Hf or Zr could be checked. Other temperatures are nearly unchecked, and the cold values can be much lower still, as Si₃N₄'s was at 100 K.", "at_300_k_w_per_m_k": 0.561, "along_x_y_and_z_at_300_k_w_per_m_k": [0.485, 0.587, 0.611], "by_temperature_w_per_m_k": {"100 K": 0.301, "150 K": 0.4, "200 K": 0.471, "250 K": 0.522, "300 K": 0.561, "400 K": 0.613, "500 K": 0.646, "600 K": 0.667}}, "dielectric_response": {"method": "Perturbation theory in r²SCAN+rVV10 by our DFT code, on a shifted 2×2×2 mesh, with the ions' part from the harmonic modes at Γ. One soft mode can dominate that part in a cell.", "known_error": "These weren't themselves checked against measurements. In 356 oxide cells both constants were a median 2% above those of a method in VASP, whose static constant erred by about 25% against measured oxides. That one was 1.6 to 1.8 times too high for five of nine films with much La or Zr, and only 0.4 to 0.6 of the four highest measured constants, those of Nb₂O₅, SrTa₂O₆, LaLuO₃ and a bismuth borate.", "electronic_dielectric_constant": 3.05, "static_dielectric_constant": 9.86, "mean_born_charges_e": {"B": 1.89, "Ba": 2.66, "N": -2.14, "O": -1.92, "Si": 3.09}}, "run_times": ["r²SCAN+rVV10 relaxation, perturbation theory with a field and Allen–Feldman sums in our DFT code (102 atoms): 345 s on 16 vCPUs (AMD EPYC)."]}